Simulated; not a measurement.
{"formula": "SnI2", "space_group": "P6_3mc", "property": "one free layer's structure and bands, and the energy to peel it off the crystal", "method": {"name": "r²SCAN+rVV10, with HSE06 for the gap that is marked so", "program": "dft", "known_error": "In our tests its exfoliation energies lay within the wide scatter of measurements for three crystals and 35% under the one measurement for a fourth, the gaps of 11 monolayers were on average a fifth narrower than tunnelling spectra give on a substrate (which itself narrows them), and the ionisation energies of three dichalcogenides were within 0.15 eV of the usual values on a substrate, so that with the narrow gaps their affinities came out 0.4 to 0.6 eV too large, while wide-gap BN's ionisation energy was 1.5 eV too small. Those tests were all without HSE06."}, "notes": ["The layer's other figures leave out spin–orbit coupling.", "The shortest contact between the crystal's layers is I–I.", "The layer was relaxed with about 14 Å of vacuum between its images, keeping its symmetry, and wasn't tested for distortions or unstable vibrations. Its cell is converged to about 0.3% by its stress, with any steps made between relaxations in fixed cells.", "The space group and the ground state are the bulk crystal's, as are the sizes of the errors in the later notes, though their warnings about the method hold for the layer too.", "The remaining notes are on the crystal's structure and ground state.", "The gap of a halide in r²SCAN+rVV10 is typically 25 to 35% too narrow, by our tests.", "With spin–orbit coupling a gap in r²SCAN+rVV10 is usually too narrow, so it needn't be nearer the real one than the gap without."], "caution": "Some of these results are doubtful; see the notes after them.", "values": {"exfoliation_energy_meV_per_Å2": 12.1, "exfoliation_energy_meV_per_atom": 70, "layer_band_gap_eV": 2.36, "layer_gap_is_direct": false, "layer_least_direct_gap_eV": 2.72, "layer_valence_top_at": "a point 0.3 of the way from Γ to K", "layer_conduction_bottom_at": "Γ", "layer_band_gap_hse06_eV": 2.71, "layer_band_gap_with_spin_orbit_eV": 2.19, "layer_ionisation_energy_eV": 6.02, "layer_electron_affinity_eV": 3.67, "layer_magnetic_order": "none", "layer_thickness_between_outermost_nuclei_Å": 3.74, "layer_strain_when_freed_percent": 0.0, "layer_spacing_in_the_crystal_Å": 7.05, "shortest_contact_between_layers_Å": 4.21}, "structure": {"free_layer": {"layer_group_in_its_standard_setting": "p-3m1", "cell": {"a": 4.471, "b": 4.471, "gamma": 120.0}, "columns": ["element", "x", "y", "height_Å"], "atoms": [["Sn", 0.0, 0.0, 0.0], ["I", 0.6667, 0.3333, -1.868], ["I", 0.3333, 0.6667, 1.868]], "relaxed_in": "r²SCAN+rVV10"}, "bulk_crystal": {"cell": {"a": 4.471, "c": 14.097}, "sites": [["Sn", "2b", "1/3", "2/3", 0], ["I", "2a", 0, 0, 0.1321], ["I", "2b", "1/3", "2/3", 0.3678]], "relaxed_in": "r²SCAN+rVV10", "starting_structure": "a calculated one from the Open Quantum Materials Database"}}, "ground_state": {"method": "r²SCAN+rVV10", "program": "dft", "energy_above_hull_meV_per_atom": 0, "magnetic_order": "none"}, "notes_on_the_results": {"notes": ["Where the edges lie is less sure than the gap, since other valleys may come close.", "In HSE06, by the DFT code, at the same positions and without spin–orbit coupling, the layer's gap is 2.71 eV, indirect by 0.37 eV. The crystal's gap in HSE06 is 2.33 eV.", "In the DFT code's r²SCAN+rVV10, the layer's gap is 2.19 eV with spin–orbit coupling and 2.36 eV without."]}, "run_times": {"this_property": ["r²SCAN+rVV10 single point, 5 runs: from 6 s (3 atoms, 25 k-points, cell with vacuum) to 20 s (6 atoms, 50 k-points) on 4 vCPUs (Intel Xeon), summing to 54 s.", "r²SCAN+rVV10 relaxation in a fixed cell (3 atoms, 25 k-points, cell with vacuum, 3 steps): 12 s on 4 vCPUs (Intel Xeon).", "r²SCAN+rVV10 single point with band energies, 6 runs (3 atoms, 25 k-points, cell with vacuum): from 10 s (bands at 19 k-points) to 27 s (bands at 50 k-points) on 4 vCPUs (Intel Xeon), summing to 96 s.", "HSE06 single point with band energies (3 atoms, 36 k-points, bands at 2 k-points, cell with vacuum): 18 s on 16 vCPUs (Intel Xeon).", "HSE06 single point (6 atoms, 50 k-points): 16 s on 16 vCPUs (Intel Xeon).", "r²SCAN+rVV10+SOC single point with band energies (3 atoms, 36 k-points, bands at 11 k-points, cell with vacuum): 37 s on 4 vCPUs (Intel Xeon).", "r²SCAN+rVV10+SOC single point with band energies (3 atoms, 36 k-points, with a search for the band edges over many further k-points, cell with vacuum): 9 s on 16 vCPUs (Intel Xeon).", "Together these used 25 vCPU-minutes."]}}